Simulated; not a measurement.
{"formula": "La4NiO8", "space_group": "Cmmm", "property": "electric field gradients and quadrupole couplings", "method": {"name": "r²SCAN+U (U = 2.4 eV on Ni)", "program": "our DFT code", "known_error": "In our tests on 74 crystals, none a known magnet or with a U, 83 quadrupole couplings lay typically 10% from the measured ones, but small ones can be far off, and in four salts with nearly degenerate d orbitals Fe's Mössbauer splittings were mostly 1.6 to 3 times too large."}, "notes": ["The gradients are for atoms at rest. Vzz is the tensor's principal value of largest size. A coupling is the size of eQVzz/h, for the isotope's tabulated quadrupole moment Q (Stone, IAEA, INDC(NDS)-0833, 2021). A site's number counts its element's sites in the structure's order.", "The gradient at Ni is less sure than the known error says. In our repeats of gradients over 0.3 × 10²¹ V/m² that passed our other checks, our DFT code's and VASP's sizes differed by over a quarter at 17 of 48 sites of Ni and 12 of 44 of Ir, against 4% of all others.", "The remaining notes are on the crystal's structure and ground state.", "In a compound of low-spin Fe, Co or Ni without moments, the gap in r²SCAN+U can be too wide as well as too narrow."], "caution": "Some of these results are doubtful; see the notes after them.", "structure": {"cell": {"a": 5.307, "b": 12.716, "c": 5.315}, "sites": [["La", "4i", 0, 0.3674, 0], ["La", "4j", 0, 0.1336, 0.5], ["Ni", "2a", 0, 0, 0], ["O", "4i", 0, 0.157, 0], ["O", "4j", 0, 0.3123, 0.5], ["O", "8o", 0.2484, 0, 0.2373]], "relaxed_in": "r²SCAN+U (U = 2.4 eV on Ni)", "starting_structure": "a calculated one from the Alexandria database"}, "values": {"sites": {"La1": {"Vzz_1e21_V_per_m2": -1.23, "asymmetry": 0.99, "isotope": "139La", "quadrupole_coupling_size_MHz": 6.14, "highest_NQR_line_MHz": 1.18}, "La2": {"Vzz_1e21_V_per_m2": -16.5, "asymmetry": 0.12, "Vzz_axis": "along b (towards a neighbouring O)", "isotope": "139La", "quadrupole_coupling_size_MHz": 82.0, "highest_NQR_line_MHz": 17.6}, "Ni": {"Vzz_1e21_V_per_m2": 12.3, "asymmetry": 0.01, "isotope": "61Ni", "quadrupole_coupling_size_MHz": 48.2, "highest_NQR_line_MHz": 24.1}, "O1": {"Vzz_1e21_V_per_m2": 9.75, "asymmetry": 0.12, "isotope": "17O", "quadrupole_coupling_size_MHz": 6.03, "highest_NQR_line_MHz": 1.8}, "O2": {"Vzz_1e21_V_per_m2": -4.16, "asymmetry": 0.5, "isotope": "17O", "quadrupole_coupling_size_MHz": 2.58, "highest_NQR_line_MHz": 0.739}, "O3": {"Vzz_1e21_V_per_m2": 9.07, "asymmetry": 0.04, "isotope": "17O", "quadrupole_coupling_size_MHz": 5.61, "highest_NQR_line_MHz": 1.68}}}, "ground_state": {"method": "r²SCAN+U", "program": "our DFT code", "energy_above_hull_meV_per_atom": 81, "magnetic_order": "none"}, "notes_on_the_results": {"notes": ["Where the asymmetry is near 1, Vzz's sign and axis say little."]}, "run_times": {"this_property": ["Our DFT code, r²SCAN+U single point with electric field gradients (13 atoms, 200 k-points): 19 s on 4 vCPUs (AMD EPYC)."]}}